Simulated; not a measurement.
{"property": "hyperfine couplings of a paramagnetic defect, as ESR and ENDOR would see them", "host": "silicon", "formula": "Si", "defect": "B on a site of Si next to Pt on a site of Si", "symbol": "B_Si–Pt_Si", "charge": 0, "spin_S": "1/2", "method": "Every coupling is calculated by DFT, and not measured, in the plane-wave PAW program VASP 6.6.1 (a patched build), with the tensors as in Szász, Hornos, Marsman and Gali (Phys. Rev. B 88, 075202). Each is under its method's name: the screened hybrid HSE06; DD-PBE0, an unscreened hybrid with a share of 1/ε∞ = 0.089 of exact exchange (with ε∞ from HSE06 in our DFT code); the meta-GGA r²SCAN; or the GGA PBEsol. With less exact exchange a trapped carrier tends to spread further. The cell has 216 sites, on r²SCAN's lattice from our DFT code, with the Γ point alone, a cutoff of 400 eV and the PAW files B, Pt_pv and Si_GW. The starting structure and the spin came from an earlier search over sites, shapes and spins, in r²SCAN and HSE06 in our DFT code. HSE06 relaxed it at that spin, aiming at forces under 0.05 eV/Å. Each method was then made self-consistent at that one structure and spin, from HSE06's orbitals. To show the one k-point's error, which is probably smaller in the hybrids, PBEsol was also run on a 2×2×2 Monkhorst–Pack mesh. The contact term includes VASP's perturbative term for the core's polarisation at B and Pt, which VASP finds with a GGA's potential in every method. It leaves out the frozen core's polarisation at Si. The calculation is scalar-relativistic, with no spin–orbit coupling, and so has no g shift and no orbital term. It has no vibrations either. Nuclear spins, moments and abundances are from EasySpin's table, after Stone (IAEA INDC(NDS)-0658 and 0650).", "lab_check": "For transition-metal guests' own nuclei, the method missed its check against 28 measured couplings: HSE06's median error in a coupling's size was 39%, with 8 within 30%. DD-PBE0's was 39%, r²SCAN's 51% and PBEsol's 48%. Even the 16 d³ and d⁵ ions of V to Fe, which have little orbital moment, were all too small in size in HSE06, by 30 to 57%. The 5 d⁷ and d⁸ ions of Co, Ni and Cu, whose orbital term is left out, were all too large, by 15 to 216%. For nuclei other than transition-metal guests' own, the method passed its check against 73 measured couplings of 45 centres: HSE06's median error in a coupling's size was 7%, with 65 within 30%. DD-PBE0's was 7%, r²SCAN's 10% and PBEsol's 19%. HSE06's median error in 16 measured quadrupole couplings' sizes was 8%, and 58 of 71 centres had the point group of their source's model. Signs weren't checked, and many of the measured values were read from abstracts or from others' tables. Another 8 measured centres have no finished calculation.", "known_error": "In tests in HSE06 on a few centres, the largest coupling of the atom with the most spin changed by up to 7% in a cell twice as large (5 centres, in SiC, AlN, Si₃N₄ and HfO₂), by up to 3% with a higher cutoff and finer grids (9 centres), and by under 1% when relaxed further (10). In the first two of those tests, weaker couplings changed by up to 11% and 6%. All of those were at the Γ point. For five more centres in smaller cells of InGaZnO₄, In₂O₃ and ZnO, three of them at a mean-value point, the higher cutoff and finer grids changed none by over 4%. In narrower gaps the spin reaches further, and the errors are larger: for Se⁺ in Si, in PBEsol, 512 sites on a mesh changed the nearest Si's coupling by about 20%, and a weaker one by over a factor of two. Each PAW file was tested on a few small radicals or free ions, against all-electron X2C in PySCF in the same functional, with the coupling's operator by our own code. Each isotope below has VASP's error in a for the worst test with s-like spin, and for the worst with pure p or d spin, whose a comes from polarisation alone, where there was such a test. Those errors are percentages of the all-electron HSE06 value, and a positive one lies on the side away from zero. With p or d spin, much of r²SCAN's and PBEsol's difference from HSE06 in a is this error in the core's treatment, so b and the atoms' spins compare the functionals more fairly. The field gradients weren't tested in that way. Quadrupole couplings of B, Zn, Ga, Ge and In may be somewhat off. Searching 61 defects again, with three times the random moves, found a lower state at 7 of their 183 stable charges (4%).", "definitions": "Couplings are for H = S·A·I, with the state's whole spin S, and include the sign of the isotope's magnetic moment. The isotropic part a is the contact term. The axial part b is half of the dipolar principal value of largest size, so an axial tensor has a + 2b along its axis and a − b across it. At g = 2, 28.0 MHz splits a line by 1 mT. Vzz is the electric field gradient's principal value of largest size, and η is |Vxx − Vyy|/|Vzz|. In the methods other than HSE06, b and Vzz are from the principal values whose axes lie nearest to HSE06's. An atom's spin is the net spin, in electrons, of all the space that is nearer to it than to any other atom, so a vacancy's is shared among its neighbours. The parts by angular momentum are those within its PAW sphere, which misses much of a diffuse orbital and can take in some of a neighbour's. Places are in Å from the defect's middle. They and the axes are in the Cartesian frame of the primitive cell below. A small v is a vacancy.", "notes": ["In PBEsol on the mesh a level is partly filled, or a filled one lies above an empty one, so there the state isn't a gapped ground state at this spin."], "structure_in_HSE06": {"in_words": "One Pt lies 0.42 Å from a 4-fold site of Si, with 1 B at 2.16 Å and 3 Si at 2.38 Å. One B lies on a 4-fold site of Si, with 3 Si at 2.06 to 2.07 Å and 1 Pt at 2.16 Å. Those two atoms are 2.16 Å apart.", "atoms_as_element_x_y_z_spin": ["Pt 0.63 -0.60 -0.63 0.14", "B -0.63 0.60 0.63 0.27", "Si -1.75 -0.71 1.75 0.01", "Si 0.72 1.73 1.73 0.01", "Si -1.73 1.72 -0.72 0.01", "Si 2.15 -2.12 0.39 0.04", "Si -0.39 -2.12 -2.15 0.04", "Si 2.17 0.38 -2.17 0.04"]}, "spin_on_all_atoms_by_element": {"HSE06": {"B": 0.27, "Pt": 0.14, "Si": 0.58}, "DD-PBE0": {"B": 0.23, "Pt": 0.13, "Si": 0.64}, "r²SCAN": {"B": 0.25, "Pt": 0.13, "Si": 0.62}, "PBEsol": {"B": 0.18, "Pt": 0.11, "Si": 0.7}, "PBEsol on the mesh": {"B": 0.19, "Pt": 0.13, "Si": 0.68}}, "isotopes": {"¹⁹⁵Pt": {"I": "1/2", "γ/2π_MHz/T": 9.292, "natural_abundance_percent": 33.832, "tests_on_radicals": {"with pure d spin": {"all_electron_a_in_HSE06_MHz": -1336, "VASP's_error_percent": {"HSE06": -17, "r²SCAN": -28, "PBEsol": 11}}, "VASP's_error_in_b_in_HSE06_percent": 4}}, "¹¹B": {"I": "3/2", "γ/2π_MHz/T": 13.663, "Q_barn": 0.04059, "natural_abundance_percent": 80.1, "tests_on_radicals": {"with s-like spin": {"all_electron_a_in_HSE06_MHz": 375, "VASP's_error_percent": {"HSE06": 1, "r²SCAN": 2, "PBEsol": 4}}, "with pure p spin": {"all_electron_a_in_HSE06_MHz": -22.0, "VASP's_error_percent": {"HSE06": 99, "r²SCAN": -81, "PBEsol": 5}}, "VASP's_error_in_b_in_HSE06_percent": 2}}, "²⁹Si": {"I": "1/2", "γ/2π_MHz/T": -8.465, "natural_abundance_percent": 4.6832, "tests_on_radicals": {"with s-like spin": {"all_electron_a_in_HSE06_MHz": -416, "VASP's_error_percent": {"HSE06": 1, "r²SCAN": -5, "PBEsol": 2}}, "with pure p spin": {"all_electron_a_in_HSE06_MHz": -145, "VASP's_error_percent": {"HSE06": 3, "r²SCAN": -15, "PBEsol": 8}}, "VASP's_error_in_b_in_HSE06_percent": -1}}}, "about_the_shells": "No symmetry was imposed on the runs. The approximate point group has those of the crystal's operations that keep the nearby atoms within 0.07 Å (0.2 Å in a flexible network, if its bonds match), and the main spins and their couplings within 15%, in HSE06 or on a mesh if one was run. Spins and tensors are averaged over it, since the supercell and its k-point often have less symmetry than the defect. Where they split like nuclei by more than that, the group found is too low. A shell is the nuclei of one element that lie about as far from the defect's middle and whose principal values match within about 5% of the largest, by symmetry or by chance. Its values are their mean, and its place, neighbours and axis are those of one of them. Only the defect's own atoms, those with the most spin and the most strongly coupled are given, and none that lies nearly as close to the defect's image in the next cell. The values are for one frozen structure, whose spin can be gathered on fewer atoms than ESR finds. A real centre that hops or tunnels between like distortions shows their average, and one on another of the host's sites may differ.", "approximate_point_group": "C3v", "shells": [{"nucleus": "¹⁹⁵Pt", "count": 1, "role": "the defect's own", "place_Å": "0.63 -0.60 -0.63", "from_the_nearest_atom_with_the_most_spin_Å": 2.16, "neighbours": "1 B at 2.16 Å and 3 Si at 2.38 Å", "spin_on_each_atom": {"HSE06": 0.144, "DD-PBE0": 0.132, "r²SCAN": 0.131, "PBEsol": 0.112, "PBEsol on the mesh": 0.131}, "spin_in_its_sphere_in_HSE06": {"s": 0.012, "p": 0.026, "d": 0.007}, "isotropic_a_MHz": {"HSE06": 1438, "DD-PBE0": 1245, "r²SCAN": 1152, "PBEsol": 971, "PBEsol on the mesh": 1258}, "core's_part_of_a_in_HSE06_MHz": 21.7, "axial_b_MHz": {"HSE06": 268, "DD-PBE0": 228, "r²SCAN": 241, "PBEsol": 183, "PBEsol on the mesh": 192}, "principal_values_in_HSE06_MHz": [1974, 1170, 1170], "axis_of_b_in_HSE06": "0.58 -0.58 -0.58"}, {"nucleus": "¹¹B", "count": 1, "role": "the defect's own and the one with the most spin in HSE06", "place_Å": "-0.63 0.60 0.63", "neighbours": "3 Si at 2.06 to 2.07 Å and 1 Pt at 2.16 Å", "spin_on_each_atom": {"HSE06": 0.274, "DD-PBE0": 0.231, "r²SCAN": 0.247, "PBEsol": 0.184, "PBEsol on the mesh": 0.192}, "spin_in_its_sphere_in_HSE06": {"s": 0.011, "p": 0.132}, "isotropic_a_MHz": {"HSE06": 24.0, "DD-PBE0": 16.9, "r²SCAN": 36.5, "PBEsol": 11.9, "PBEsol on the mesh": 14.2}, "core's_part_of_a_in_HSE06_MHz": -23.1, "axial_b_MHz": {"HSE06": 16.5, "DD-PBE0": 14.1, "r²SCAN": 15.7, "PBEsol": 11.0, "PBEsol on the mesh": 11.4}, "principal_values_in_HSE06_MHz": [57.0, 7.51, 7.51], "axis_of_b_in_HSE06": "0.58 -0.58 -0.58", "quadrupole_coupling_eQVzz/h_MHz": {"HSE06": 0.35, "DD-PBE0": 0.2, "r²SCAN": 0.21, "PBEsol": 0.06, "PBEsol on the mesh": 0.21}, "η_in_HSE06": 0.0}, {"nucleus": "²⁹Si", "count": 3, "place_Å": "-3.18 3.19 0.50", "from_the_nearest_atom_with_the_most_spin_Å": 3.64, "neighbours": "4 Si at 2.35 to 2.40 Å", "spin_on_each_atom": {"HSE06": 0.042, "DD-PBE0": 0.04, "r²SCAN": 0.042, "PBEsol": 0.036, "PBEsol on the mesh": 0.038}, "spin_in_its_sphere_in_HSE06": {"s": 0.004, "p": 0.018, "d": 0.001}, "isotropic_a_MHz": {"HSE06": -33.5, "DD-PBE0": -30.3, "r²SCAN": -36.1, "PBEsol": -29.0, "PBEsol on the mesh": -33.9}, "axial_b_MHz": {"HSE06": -5.91, "DD-PBE0": -5.56, "r²SCAN": -5.72, "PBEsol": -4.94, "PBEsol on the mesh": -4.85}, "principal_values_in_HSE06_MHz": [-45.3, -27.9, -27.3], "axis_of_b_in_HSE06": "0.59 -0.59 -0.56"}, {"nucleus": "²⁹Si", "count": 3, "place_Å": "3.58 -0.88 -3.58", "from_the_nearest_atom_with_the_most_spin_Å": 6.14, "neighbours": "4 Si at 2.35 to 2.37 Å", "spin_on_each_atom": {"HSE06": 0.033, "DD-PBE0": 0.033, "r²SCAN": 0.034, "PBEsol": 0.031, "PBEsol on the mesh": 0.032}, "spin_in_its_sphere_in_HSE06": {"s": 0.003, "p": 0.013}, "isotropic_a_MHz": {"HSE06": -22.0, "DD-PBE0": -20.7, "r²SCAN": -25.6, "PBEsol": -19.9, "PBEsol on the mesh": -25.1}, "axial_b_MHz": {"HSE06": -4.64, "DD-PBE0": -4.6, "r²SCAN": -4.71, "PBEsol": -4.29, "PBEsol on the mesh": -4.12}, "principal_values_in_HSE06_MHz": [-31.2, -17.6, -17.1], "axis_of_b_in_HSE06": "0.60 -0.54 -0.60"}, {"nucleus": "²⁹Si", "count": 3, "place_Å": "2.15 -2.12 0.39", "from_the_nearest_atom_with_the_most_spin_Å": 3.9, "neighbours": "3 Si at 2.37 to 2.39 Å and 1 Pt at 2.38 Å", "spin_on_each_atom": {"HSE06": 0.037, "DD-PBE0": 0.036, "r²SCAN": 0.036, "PBEsol": 0.033, "PBEsol on the mesh": 0.038}, "spin_in_its_sphere_in_HSE06": {"s": 0.002, "p": 0.006, "d": 0.004}, "isotropic_a_MHz": {"HSE06": -13.3, "DD-PBE0": -14.1, "r²SCAN": -15.0, "PBEsol": -16.0, "PBEsol on the mesh": -18.9}, "axial_b_MHz": {"HSE06": -2.95, "DD-PBE0": -2.73, "r²SCAN": -2.88, "PBEsol": -2.31, "PBEsol on the mesh": -2.53}, "principal_values_in_HSE06_MHz": [-19.2, -11.2, -9.55], "axis_of_b_in_HSE06": "0.65 -0.65 0.40"}, {"nucleus": "²⁹Si", "count": 3, "caution": "Some of these results are doubtful; see the notes after them.", "place_Å": "0.72 1.73 1.73", "from_the_nearest_atom_with_the_most_spin_Å": 2.07, "neighbours": "1 B at 2.07 Å and 3 Si at 2.38 to 2.40 Å", "spin_on_each_atom": {"HSE06": 0.013, "DD-PBE0": 0.015, "r²SCAN": 0.009, "PBEsol": 0.017, "PBEsol on the mesh": 0.017}, "spin_in_its_sphere_in_HSE06": {"s": -0.002, "p": -0.004, "d": 0.006}, "isotropic_a_MHz": {"HSE06": 14.6, "DD-PBE0": 10.6, "r²SCAN": 12.1, "PBEsol": 6.89, "PBEsol on the mesh": 2.65}, "axial_b_MHz": {"HSE06": 0.64, "DD-PBE0": 0.46, "r²SCAN": 0.59, "PBEsol": 0.33, "PBEsol on the mesh": 0.3}, "principal_values_in_HSE06_MHz": [15.9, 14.4, 13.6], "axis_of_b_in_HSE06": "0.93 -0.27 -0.27", "notes_on_the_results": {"caution": ["Between the one k-point and the mesh, PBEsol differs by over a third in this shell's largest hyperfine coupling, so every method is rough there."]}}, {"nucleus": "²⁹Si", "count": 3, "place_Å": "-4.56 4.57 -0.86", "from_the_nearest_atom_with_the_most_spin_Å": 5.77, "neighbours": "4 Si at 2.36 to 2.37 Å", "spin_on_each_atom": {"HSE06": 0.011, "DD-PBE0": 0.011, "r²SCAN": 0.011, "PBEsol": 0.011, "PBEsol on the mesh": 0.01}, "spin_in_its_sphere_in_HSE06": {"s": 0.001, "p": 0.004}, "isotropic_a_MHz": {"HSE06": -5.69, "DD-PBE0": -5.31, "r²SCAN": -6.6, "PBEsol": -5.64, "PBEsol on the mesh": -8.55}, "axial_b_MHz": {"HSE06": -1.42, "DD-PBE0": -1.4, "r²SCAN": -1.39, "PBEsol": -1.39, "PBEsol on the mesh": -1.06}, "principal_values_in_HSE06_MHz": [-8.53, -4.37, -4.18], "axis_of_b_in_HSE06": "0.67 -0.67 0.34"}, {"nucleus": "²⁹Si", "count": 3, "place_Å": "4.93 -4.92 0.49", "from_the_nearest_atom_with_the_most_spin_Å": 7.83, "neighbours": "4 Si at 2.35 to 2.38 Å", "spin_on_each_atom": {"HSE06": 0.009, "DD-PBE0": 0.01, "r²SCAN": 0.01, "PBEsol": 0.01, "PBEsol on the mesh": 0.01}, "spin_in_its_sphere_in_HSE06": {"s": 0.001, "p": 0.004}, "isotropic_a_MHz": {"HSE06": -4.79, "DD-PBE0": -4.73, "r²SCAN": -6.21, "PBEsol": -4.89, "PBEsol on the mesh": -8.34}, "axial_b_MHz": {"HSE06": -1.28, "DD-PBE0": -1.31, "r²SCAN": -1.32, "PBEsol": -1.3, "PBEsol on the mesh": -1.06}, "principal_values_in_HSE06_MHz": [-7.36, -3.61, -3.41], "axis_of_b_in_HSE06": "0.67 -0.67 0.33"}], "agreement_between_methods": {"about": "Each is against HSE06. The overlap is 1 − Σ|s − s′|/Σ(|s| + |s′|) over all atoms, and is 1 where their spins are the same. The counts and the mean are over the shells above that have a principal value of 5 MHz or more in HSE06, and the mean is of the changes' sizes, in the principal value whose axis lies nearest to that of HSE06's largest.", "DD-PBE0": {"overlap_of_the_atoms'_spins": 0.94, "shells_with_the_same_sign_of_a": "8 of 8", "same_strongest_shell": true, "mean_change_in_the_largest_principal_value_percent": 10}, "r²SCAN": {"overlap_of_the_atoms'_spins": 0.94, "shells_with_the_same_sign_of_a": "8 of 8", "same_strongest_shell": true, "mean_change_in_the_largest_principal_value_percent": 13}, "PBEsol": {"overlap_of_the_atoms'_spins": 0.85, "shells_with_the_same_sign_of_a": "8 of 8", "same_strongest_shell": true, "mean_change_in_the_largest_principal_value_percent": 20}}, "host_crystal": {"space_group": "Fd-3m", "primitive_cell_Å": ["0.0000 2.7221 -2.7221", "-2.7221 -2.7221 0.0000", "0.0000 2.7221 2.7221"], "supercell_matrix": [[-3, -6, -3], [-3, 0, 3], [-3, 0, -3]], "nearest_image_Å": 16.3}, "run_times": ["a rough start in PBEsol or PBEsol+U, an HSE06 relaxation, and the couplings in HSE06 and then in the three other methods, and in PBEsol on a mesh, in VASP (216 atoms): 5,940 s on 32 vCPUs (Intel Xeon)."]}